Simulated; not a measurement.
{"formula": "RhPS4", "space_group": "P-1", "property": "relaxed structure and formation energy", "method": {"name": "r²SCAN+rVV10", "program": "dft", "known_error": "On crystals of molecules or chains in our tests, it missed measured formation enthalpies by 0.07 eV per atom and volumes by 3% on average. Its competing phases and elements may have used one too. Put on one zero, their energies agreed within 0.13 meV per atom in nine of ten, but about one magnetic run in fifty ended in another state."}, "notes": ["A learned potential took the relaxation's first steps, and DFT finished it. No distortion of lower symmetry was looked for, except any that an order of spins or orbitals brings, so the crystal may be unstable against one.", "The hull is built from a list of measured and predicted phases of these elements, in the same method. Most of those were relaxed by a learned potential and then loosely by DFT, which in a few left the potential's cell as it was.", "In our tests the cohesive energies of 22 transition metals missed by 0.4 eV per atom on average, and a compound carries its elements' errors in proportion.", "A label such as S1 counts that element's sites, in the structure's order.", "The formation energy is relative to fcc Rh, black P (measured enthalpies usually start from red P or else from white P, which lies higher) and orthorhombic S₈.", "The gap in r²SCAN+rVV10 is typically 20 to 30% too narrow, by our tests."], "structure": {"cell": {"a": 5.853, "b": 6.547, "c": 6.853, "alpha": 94.74, "beta": 100.21, "gamma": 89.03}, "sites": [["Rh", "2i", 0.2281, 0.3879, 0.3859], ["P", "2i", 0.2944, 0.7308, 0.7339], ["S", "2i", 0.0581, 0.7283, 0.912], ["S", "2i", 0.0698, 0.7214, 0.457], ["S", "2i", 0.4329, 0.0853, 0.2534], ["S", "2i", 0.4613, 0.4455, 0.711]], "relaxed_in": "r²SCAN+rVV10", "before_relaxation": {"source": "a calculated one from the Open Quantum Materials Database", "space_group": "P-1", "cell": {"a": 5.918, "b": 6.773, "c": 6.938, "alpha": 92.26, "beta": 101.03, "gamma": 90.99}, "sites": [["Rh", "2i", 0.2216, 0.3947, 0.3864], ["P", "2i", 0.3092, 0.7154, 0.7334], ["S", "2i", 0.0752, 0.7101, 0.9082], ["S", "2i", 0.0791, 0.715, 0.4593], ["S", "2i", 0.4105, 0.1079, 0.2506], ["S", "2i", 0.463, 0.4386, 0.7071]]}}, "values": {"formation_energy_eV_per_atom": -0.37, "energy_above_hull_meV_per_atom": 81, "cohesive_energy_eV_per_atom": 3.98, "band_gap_eV": 1.34, "gap_is_direct": false, "least_direct_gap_eV": 1.42, "density_g_per_cm3": 3.38, "volume_Å3_per_atom": 21.46, "magnetic_order": "none", "dimensions_of_bonding": 1, "is_polar": false, "nearest_neighbours_Å": {"P–S": 2.0, "Rh–S": 2.36}, "neighbours": {"Rh": "6 S at 2.36 to 2.49 Å [RhS₆ octahedron, angles 79 to 110°]", "P": "4 S (2 at 2.00, 1 at 2.10 and 1 at 2.11 Å)", "S1": "1 P at 2.00 Å and 1 Rh at 2.48 Å (P–S–Rh 88°)", "S2": "1 P at 2.11 Å and 2 Rh at 2.36 and 2.40 Å", "S3": "1 P at 2.00 Å and 1 Rh at 2.49 Å (P–S–Rh 87°)", "S4": "1 P at 2.10 Å and 2 Rh at 2.36 and 2.40 Å"}, "shortest_distances_of_other_pairs_Å": {"Rh–Rh": 3.56}, "lowest_mixture_of_other_formulas": [{"formula": "P2S7", "space_group": "P-1", "share_of_atoms": 0.435, "formation_energy_eV_per_atom": -0.174, "structure_is_from": "the Materials Project"}, {"formula": "Rh3S8", "space_group": "P2_1/c", "share_of_atoms": 0.355, "formation_energy_eV_per_atom": -0.525, "structure_is_by_analogy": true}, {"formula": "RhPS", "space_group": "Pca2_1", "share_of_atoms": 0.21, "formation_energy_eV_per_atom": -0.889, "structure_is_from": "Alexandria"}], "energy_above_that_mixture_meV_per_atom": 78}, "notes_on_the_results": {"notes": ["Through its 6 S, Rh shares edges with 2 Rh and 3 P. Through its 4 S, P shares edges with 3 Rh.", "The strongest bonds, judged by their lengths, form chains, and the shortest contact between those is S–S at 3.44 Å.", "The crystal lies 81 meV per atom above another structure of this formula, one from our own calculations in space group C2/m. That structure has a formation energy of −0.451 eV per atom and 19.7 Å³ per atom, and is listed with 12 atoms in its primitive cell. On its own mesh of k-points, that structure's gap is 1.3 eV in r²SCAN+rVV10.", "No moments survive from a start with parallel spins.", "The band gap is indirect, from a point near k = (0.44, 0.14, −0.35) to a point near k = (0.38, 0.39, −0.32). At their nearest, the two edges' k-points lie 0.25 Å⁻¹ apart. The least direct gap lies at a point near k = (0.45, 0.37, −0.39). Here k is in the reciprocal axes of the conventional cell."]}, "run_times": {"relaxation_and_ground_state": ["The learned potential PET-MAD, first guess at the structure, which DFT may not use (12 atoms): 17 s on 4 vCPUs (AMD EPYC).", "r²SCAN+rVV10 single point (12 atoms, 36 k-points, spin-polarised): 7 s on 16 vCPUs (AMD EPYC).", "r²SCAN+rVV10 relaxation, 3 runs (12 atoms): from 9 s (36 k-points, 4 steps) to 13 s (160 k-points, 2 steps) on 16 vCPUs (AMD EPYC), summing to 33 s.", "r²SCAN+rVV10 single point with band energies, 3 runs (12 atoms, 36 k-points): from 7 s (bands at 76 k-points) to 12 s (bands at 155 k-points) on 16 vCPUs (AMD EPYC), summing to 26 s.", "Together these used 19 vCPU-minutes."]}}